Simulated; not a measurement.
{"formula": "SrLaMg2", "space_group": "P4/mmm", "property": "optical response and colour of a metal", "method": {"name": "r²SCAN", "program": "dft", "known_error": "In our tests on 21 metals, its reflectance near 633 nm missed the measured one by 4 percentage points in the median, but by 19 to 28 in copper, TiN and AuAl₂, and in an earlier test by 38 in VN."}, "notes": ["The spectrum is that of independent particles, without local fields or spin–orbit coupling. The free electrons' damping isn't calculated, but taken as 0.1 eV. The transitions between bands are smeared by 0.1 eV, and their lifetimes, which would smooth peaks and dips, are left out.", "A reflectance is a flat surface's at normal incidence, and the colour is that of its mirror reflection in daylight. They and ε are means over polarisations. The film is free-standing and has that mean ε, and the sunlight is AM1.5G. The sphere is far smaller than the wavelength, and a value for a range is a mean over photon energy. The dip is the lowest clear local minimum from 390 to 750 nm, and its place is only rough.", "These are the figures of the magnetic order that is given, and can change much with that order. The plasma energy and colour can be far off if the moments are false. r²SCAN misplaces the f levels of La, so the transitions from or to them are unreliable.", "The lowest plasmon is taken as the first energy at which ε₁ rises through zero with an ε₂ under 2, or under 5 if that zero is sharp. The strongest peak of energy loss can lie far higher. Over 8 eV ε₁ often grazes zero, so the plasmon can be many eV wide, and another zero could have counted. Its energy hasn't been tested against measurement."], "caution": "The crystal's structure or ground state is in some doubt; see the notes after the results.", "structure": {"cell": {"a": 4.111, "c": 8.118}, "sites": [["Sr", "1a", 0, 0, 0], ["La", "1b", 0, 0, 0.5], ["Mg", "2h", 0.5, 0.5, 0.2714]], "relaxed_in": "r²SCAN", "starting_structure": "a calculated one from the Alexandria database"}, "values": {"unscreened_plasma_energy_of_free_electrons_eV": 2.9, "least_unscreened_plasma_energy_over_polarisations_eV": 1.99, "polarisation_of_plasmon_and_onset": "across c", "lowest_plasmon_eV": 9.78, "interband_onset_eV": null, "reflectance_percent": {"450 nm": 49, "550 nm": 57, "633 nm": 58, "650 nm": 58}, "permittivity_at_633_nm": {"ε1": -5.9, "ε2": 14}, "dip_in_reflectance": {"wavelength_nm": 450, "reflectance_percent": 49}, "interband_ε2": {"0.5 eV": 58, "0.75 eV": 42, "1 eV": 29, "1.25 eV": 23, "1.5 eV": 21, "2 eV": 13, "3 eV": 9.0, "5 eV": 3.0}, "plasmonic_quality_−ε1/ε2_at_633_nm": 0.42, "colour_CIELAB": {"L*": 80, "a*": -2, "b*": 7, "C*": 7}, "sunlight_absorbed_by_an_opaque_piece_percent": 40, "daylight_through_a_10_nm_film_percent": 35, "width_of_hyperbolic_range_eV": 0.0, "absorption_of_a_small_sphere_in_water_um2_per_um3": {"400 to 700 nm": 26, "700 to 1350 nm": 6.5}, "mean_interband_ε2_from_800_to_2500_nm": 33}, "ground_state": {"method": "r²SCAN", "program": "dft", "energy_above_hull_meV_per_atom": 35, "magnetic_order": "antiferromagnetic", "kind_of_order_is_decided_in_this_method": false}, "notes_on_the_results": {"notes": ["The free electrons' plasma energy is 2.90 eV (3.3 across c and 2.0 along c). The plasmon is given for light polarised across c, where the crystal conducts best. With the transitions between bands, the lowest plasmon lies at 9.78 eV, where that polarisation's ε₁ rises through zero and ε₂, with the free electrons' part, is 0.22.", "For light polarised across c, the ε₂ of the transitions between bands is already over 1 at 0.3 eV, the lowest energy that is looked at, so no onset is given. A clear window, in which it stays under 1 just above the plasmon, is looked for only where the plasmon lies under 5 eV.", "Between 0.5 and 5 eV, a small sphere of it in water absorbs with its most prominent peak at 4.45 eV, where its cross-section for each volume is 152 μm² per μm³ and ε is −2.8 + 2.5i for the polarisation that absorbs most. The sphere's plasmon needs ε₁ near −3.5 and a small ε₂.", "From 0.3 eV, the lowest energy that is looked at, to 0.73 eV, ε₁ is negative for one polarisation and positive for another. But to count as hyperbolic it has to be larger in size than ε₂ in both, and no such range is 0.05 eV wide. Within that stretch it comes nearest at 0.51 eV, where ε is −23 + 65i across c and 12 + 62i along c.", "The remaining notes are on the crystal's structure and ground state.", "Learned potentials relaxed some other structures of this formula and put them higher, and DFT didn't calculate them, so one may still be lower.", "The magnetic order is undecided, since the lowest states are too close to rank with confidence. DFT often gives a metal weak moments that the real one lacks, so this one's may not be real."]}, "run_times": {"this_property": ["r²SCAN single point with independent-particle optics (8 atoms, 768 k-points, 192-point k-mesh for the optics, 150 bands, k·p interpolation between the k-points, spin-polarised): 65 s on 16 vCPUs (AMD EPYC)."]}}